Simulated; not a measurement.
{"formula": "La3Ni2Ge4", "space_group": "C2/m", "property": "electric field gradients and quadrupole couplings", "method": {"name": "r²SCAN", "program": "our DFT code", "known_error": "In our tests on 74 crystals, 83 quadrupole couplings of various elements lay typically 10% from the measured ones, and within 25% four times in five, though small ones can be far off."}, "notes": ["The gradients are for atoms at rest. Vzz is the tensor's principal value of largest size. A coupling is the size of eQVzz/h, for the isotope's tabulated quadrupole moment Q (Stone, IAEA, INDC(NDS)-0833, 2021). A site's number counts its element's sites in the structure's order.", "The gradient at Ni is less sure than the known error says. In our repeats of gradients over 0.3 × 10²¹ V/m² that passed our other checks, our DFT code's and VASP's sizes differed by over a quarter at 17 of 48 sites of Ni and 12 of 44 of Ir, against 4% of all others."], "caution": "Some of these results are doubtful; see the notes after them.", "values": {"sites": {"La1": {"Vzz_1e21_V_per_m2": -4.63, "asymmetry": 0.73, "Vzz_axis": "towards a neighbouring Ge", "isotope": "139La", "quadrupole_coupling_size_MHz": 23.1, "highest_NQR_line_MHz": 4.66}, "La2": {"Vzz_1e21_V_per_m2": -4.01, "asymmetry": 0.5, "Vzz_axis": "at 20° to its shortest bond (to Ni)", "isotope": "139La", "quadrupole_coupling_size_MHz": 20.0, "highest_NQR_line_MHz": 4.17}, "Ni": {"Vzz_1e21_V_per_m2": 3.07, "asymmetry": 0.74, "isotope": "61Ni", "quadrupole_coupling_size_MHz": 12.0, "highest_NQR_line_MHz": 6.55}, "Ge1": {"Vzz_1e21_V_per_m2": 9.42, "asymmetry": 0.56, "isotope": "73Ge", "quadrupole_coupling_size_MHz": 44.6, "highest_NQR_line_MHz": 7.25}, "Ge2": {"Vzz_1e21_V_per_m2": 10.5, "asymmetry": 0.6, "isotope": "73Ge", "quadrupole_coupling_size_MHz": 49.8, "highest_NQR_line_MHz": 8.06}}}, "structure": {"cell": {"a": 11.349, "b": 4.204, "c": 8.423, "beta": 98.76}, "sites": [["La", "2a", 0, 0, 0], ["La", "4i", 0.3391, 0, 0.3395], ["Ni", "4i", 0.394, 0, 0.7203], ["Ge", "4i", 0.0598, 0, 0.3792], ["Ge", "4i", 0.2798, 0, 0.9265]], "relaxed_in": "r²SCAN", "starting_structure": "a calculated one from the Alexandria database"}, "ground_state": {"method": "r²SCAN", "program": "our DFT code", "energy_above_hull_meV_per_atom": 0, "magnetic_order": "none"}, "notes_on_the_results": {"notes": ["At Ni, Ge1 and Ge2, a coarser mesh of k-points may change the gradient by up to a quarter, or by 0.04 × 10²¹ V/m² where it is small."]}, "run_times": {"this_property": ["Our DFT code, r²SCAN single point with electric field gradients, 2 runs (9 atoms): 27 s (1,024 k-points) and 51 s (2,160 k-points) on 16 vCPUs (AMD EPYC)."]}}